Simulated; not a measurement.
{"formula": "Sr8Rh3TiO16", "space_group": "I-42m", "property": "band gap", "method": {"name": "HSE06, without phonons or spin–orbit coupling", "program": "dft", "known_error": "In our one test on a magnet of a 4d or 5d metal HSE06's gap was about 2 eV wider than the measured one, and in 44 magnetic insulators of 3d metals it missed by 0.7 eV on average."}, "notes": ["Whether the gap is direct is left open, since the calculated cell is nearly 4 copies of a smaller one, whose bands it folds together.", "An atomic sphere holds only a third to three quarters of a 4d or 5d ion's spin.", "The remaining notes are on the crystal's structure and ground state.", "Without a U, r²SCAN can turn an insulating oxide or halide with moments into a metal.", "r²SCAN can give a metal moments that are too large, or that the real one lacks, and can choose the wrong order."], "caution": "Some of these results are doubtful; see the notes after them.", "values": {"band_gap_eV": 1.12, "gap_type": null, "least_direct_gap_eV": null, "sizes_of_the_largest_moments_within_atomic_spheres_μB": {"Rh": 0.56, "O": 0.11}}, "structure": {"cell": {"a": 5.485, "c": 25.431}, "sites": [["Sr", "4e", 0, 0, 0.1761], ["Sr", "4e", 0, 0, 0.3243], ["Sr", "8h", 0, 0.5, 0.072], ["Rh", "2a", 0, 0, 0], ["Rh", "4d", 0, 0.5, 0.25], ["Ti", "2b", 0, 0, 0.5], ["O", "4e", 0, 0, 0.0792], ["O", "4e", 0, 0, 0.4215], ["O", "8h", 0, 0.5, 0.1691], ["O", "8i", 0.2057, 0.2057, 0.25], ["O", "8i", 0.2475, 0.2475, 0.5]], "relaxed_in": "r²SCAN", "starting_structure": "a guess, made by putting other elements into another crystal's structure, and relaxing or resizing it with learned potentials"}, "ground_state": {"method": "r²SCAN", "program": "dft", "energy_above_hull_meV_per_atom": 0, "band_gap_eV": 0.0, "magnetic_order": "ferromagnetic", "kind_of_order_is_decided_in_this_method": false}, "notes_on_the_results": {"notes": ["HSE06's state is the lower of two that were found with the d or f orbitals filled differently, by 7 meV per atom.", "HSE06 can hold up moments and open a false gap in a compound of a 4d or 5d metal that is really a metal, as many ruthenates and molybdates are.", "The structure was relaxed as a metal's, since r²SCAN leaves it no gap.", "The remaining notes are on the crystal's structure and ground state.", "The magnetic order is undecided, since the lowest states are too close to rank with confidence.", "A distortion to a lower symmetry strains the crystal by up to 0.3% and shifts atoms by up to 0.02 Å, which is averaged out in the structure that is given.", "The ground state leaves out spin–orbit coupling, which is strong on Rh, and can change or remove the moments, and with them the order and any gap."]}, "run_times": {"this_property": ["HSE06 single point with band energies (28 atoms, 75 k-points, bands at 12 k-points, spin-polarised): 14 min on 32 vCPUs (AMD EPYC).", "PBEsol+U single point, 5 runs (28 atoms, 9 k-points, spin-polarised): 46 s to 2.2 min each on 4 vCPUs (Intel Xeon), summing to 7.7 min.", "PBEsol+U search for the lowest filling of the orbitals (28 atoms, 9 k-points, spin-polarised, light settings): 14 min on 4 vCPUs (Intel Xeon).", "PBEsol+U single point (28 atoms, 9 k-points, spin-polarised): 35 s on 4 vCPUs (Intel Xeon).", "HSE06 single point with band energies, 2 runs (28 atoms, 75 k-points, spin-polarised): 2.8 min (bands at 7 k-points) and 6.3 min (bands at 12 k-points) on 32 vCPUs (AMD EPYC).", "Together these used 14 vCPU-hours."]}}